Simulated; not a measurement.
{"formula": "Ba7PdBi2O2", "space_group": "I4/mmm", "property": "electric field gradients and quadrupole couplings", "method": {"name": "r²SCAN+rVV10", "program": "dft", "known_error": "In our tests on 74 crystals, none a known magnet or with a U, 83 quadrupole couplings lay typically 10% from the measured ones, but small ones can be far off, and in four salts with nearly degenerate d orbitals Fe's Mössbauer splittings were mostly 1.6 to 3 times too large."}, "notes": ["The gradients are for atoms at rest. Vzz is the tensor's principal value of largest size. A coupling is the size of eQVzz/h, for the isotope's tabulated quadrupole moment Q (Stone, IAEA, INDC(NDS)-0833, 2021, and for Bi arXiv:2503.19488). A site's number counts its element's sites in the structure's order. The gradients are calculated with harder PAW data than usual, which can change the gradients at elements other than Bi by about a tenth.", "Spin–orbit coupling is left out, which can move the gradients at and beside Bi. In our tests it moved some heavy elements' by next to nothing, and Bi's in Bi₂Se₃ by over half.", "The gradients are those of the magnetic state, whose order, uneven filling of the orbitals or slight distortion can give a site a gradient or an asymmetry that the structure's symmetry forbids. Where it makes a site's atoms differ, the largest is given. An NQR line leaves out the hyperfine field of that order, which would split it."], "caution": "Some of these results are doubtful; see the notes after them.", "structure": {"cell": {"a": 5.311, "c": 28.861}, "sites": [["Ba", "2a", 0, 0, 0], ["Ba", "4e", 0, 0, 0.1981], ["Ba", "8g", 0, 0.5, 0.0912], ["Pd", "2b", 0, 0, 0.5], ["Bi", "4e", 0, 0, 0.3218], ["O", "4e", 0, 0, 0.0944]], "relaxed_in": "r²SCAN+rVV10", "starting_structure": "a calculated one from the Alexandria database"}, "values": {"sites": {"Ba1": {"Vzz_1e21_V_per_m2": -18.5, "asymmetry": 0.0, "isotope": "137Ba", "quadrupole_coupling_size_MHz": 105, "highest_NQR_line_MHz": 52.6}, "Ba2": {"Vzz_1e21_V_per_m2": -3.69, "asymmetry": 0.0, "isotope": "137Ba", "quadrupole_coupling_size_MHz": 21.1, "highest_NQR_line_MHz": 10.5}, "Ba3": {"Vzz_1e21_V_per_m2": -17.4, "asymmetry": 0.21, "isotope": "137Ba", "quadrupole_coupling_size_MHz": 99.4, "highest_NQR_line_MHz": 50.1}, "Pd": {"Vzz_1e21_V_per_m2": null}, "Bi": {"Vzz_1e21_V_per_m2": -10.3, "asymmetry": 0.0, "Vzz_axis": "along c (towards a neighbouring Ba)", "isotope": "209Bi", "quadrupole_coupling_size_MHz": 105, "highest_NQR_line_MHz": 17.5}, "O": {"Vzz_1e21_V_per_m2": 2.36, "asymmetry": 0.0, "isotope": "17O", "quadrupole_coupling_size_MHz": 1.46, "highest_NQR_line_MHz": 0.438}}}, "ground_state": {"method": "r²SCAN+rVV10", "program": "dft", "energy_above_hull_meV_per_atom": 77, "magnetic_order": "ferromagnetic", "kind_of_order_is_decided_in_this_method": false}, "notes_on_the_results": {"notes": ["In 10²¹ V/m², Vzz comes out as −0.91 (asymmetry 0.00) at Pd. That isn't given as a value, since it's what is left of large parts that cancel, on which our codes have disagreed.", "By Löwdin's projections, Bi's p orbital along the axis of Vzz holds 1.32 electrons, and the two across it 1.30 each on average. These counts move charge from anions to cations, so they compare only between sites with like neighbours, and to about 0.03 electron. In our tests an imbalance of under 0.2 electron followed the gradient poorly.", "At Ba1, Ba2, Ba3 and O, a coarser mesh of k-points may change the gradient by up to a quarter, or by 0.04 × 10²¹ V/m² where it is small.", "The remaining notes are on the crystal's structure and ground state.", "The magnetic order is undecided, since no order with opposed spins was tried. DFT often gives a metal weak moments that the real one lacks, so this one's may not be real."]}, "run_times": {"this_property": ["r²SCAN+rVV10 single point with electric field gradients, 2 runs (12 atoms, spin-polarised, 800 eV cutoff): 2.0 min (256 k-points) and 2.2 min (576 k-points) on 16 vCPUs.", "r²SCAN+rVV10 single point (12 atoms, 256 k-points, spin-polarised): 48 s on 16 vCPUs (AMD EPYC).", "Together these used 80 vCPU-minutes."]}}